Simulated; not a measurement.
{"compound": "Co2(C9H20N3)2(hmds)2", "formula": "C30H76Co2N8Si4", "g_per_mol": 779.2, "ligands_with_charges_guessed_from_their_bond_lengths": {"C9H20N3": "CCN(CC)C(=[N-])N(CC)CC, bound by 1 N to 2 metal atoms", "hmds": "C[Si](C)(C)[N-][Si](C)(C)C, bound by 1 N"}, "crystal": "The start is a measured structure (at 100 K, Scott D. Bunge et al., 2009, doi:10.1021/ic9007153; COD 4302931). As it's used here, it's in P-1 and is made of molecules, with 2 C30H76Co2N8Si4 in a primitive cell.", "method": "Plane-wave PAW DFT in VASP 6.6.1, at 520 eV, without spin–orbit coupling. rev-vdW-DF2 relaxed the crystal, with its cell and in its starting symmetry unless a mode at Γ proved clearly unstable, and the free molecule. r²SCAN-D4, r²SCAN+rVV10 and, in all but the dearest crystals, PBE0-D4 are single points on those structures. The compound is taken to stay this crystal and to evaporate whole: melting, other crystal forms, the loss of a ligand and decomposition weren't calculated, so a value doesn't show that it can be sublimed. Each molecule is in a cube that keeps it over 9 Å from its images, with a dipole correction. The crystal's k-mesh is 2×2×1 for its energies, in a primitive cell of 8.9×12.4×21.2 Å, and repeats over at least 10.5 Å for its relaxation. PBE0's exact exchange is cut off at 7 Å in both phases. No other size of molecule was tried in the vapour. Its vibrations weren't calculated, so it has no vapour pressure, and the crystal's stability is untested.", "known_errors": ["In a check against measurements, rev-vdW-DF2 met our marks for enthalpies and temperatures, but missed our mark for changes between like compounds. They're mostly halides, carbonyls, cyclopentadienyls and β-diketonates, with no amide or alkoxide. Some vibrations, single points and gases' shapes were redone after its first scores.", "On 69 measured crystals the enthalpy's mean error was 13% in rev-vdW-DF2, 13% in r²SCAN-D4, 19% in r²SCAN+rVV10 and 11% in PBE0-D4, with biases of +8%, +3%, +17% and +3%. Part of that is the measurements', as two of one compound differ by 13% on average, in the 39 that have several. In rev-vdW-DF2 the change between 92 like pairs was off by 14 kJ/mol (81% of its mean size), with the right sign in 40 of the 53 changes of 10 kJ/mol or more.", "On 29, the kelvins at which a measured pressure is reached were off by 8%, 12%, 8% and 12%, in that order of methods, and the pressures by a mean 1.0, 1.6, 1.0 and 1.7 powers of ten. For the 16 metal-organics, hypothetical packings included, log10 of the calculated pressure over the measured one averaged +1.2, +1.9, +0.1 and +2.4, and 9 M(acac)3's entropies of sublimation were 12 to 20% too high, which r²SCAN+rVV10's high enthalpies offset.", "Hypothetical packings were off by 24% in 25 enthalpies and 15% in 6 temperatures, in rev-vdW-DF2. The worst temperature, ZrBr4's, was off by -44%.", "A second DFT program, our DFT code, repeated 44 early crystals' static energies on the same structures. It differed by a mean 1.5% in r²SCAN+rVV10, but was always lower in rev-vdW-DF2: by 4 to 7% for compounds with carbon, and by up to 18% for halides.", "In small crystals, 680 eV (six tested) or finer grids (five) moved the static energies by 0.6% at most. Another 3 Å on the least vacuum and the mesh's least repeat (eleven) moved them by up to 0.3%, or 2% in SbI3. A larger cell for the vibrations moved six crystals' entropies by up to 1.6%, and their lowest optical modes by up to 7%, but in 39 whose first cell had forces of over 0.04 eV/Å it moved the entropy by up to 6%, and in 17 of those a low mode by 10 to 58%. ", "For a random 30 early molecules of over 35 atoms, a longer search of the gas's shapes, from another seed, gained at most 0.6 kJ/mol (0.3% of the static energy). "], "spin": {"net_unpaired_electrons": "0 (opposed spins)", "about": "The lowest that a first search found in r²SCAN, for the molecule in its starting shape. It's held in both phases, with the crystal's molecules parallel. The others may differ in a metal's own spin, and so needn't be a ladder of couplings. A second search started with some metals' moments reversed or lowered, and the others are the lowest from both. The monomer's spin was chosen separately.", "others_in_kJ_per_mol_above_it": {"6": 33, "4": 53, "2 (partly opposed)": 74, "0": 300, "8": 303, "10": 727}}, "sublimation": [{"change": "Co2(C9H20N3)2(hmds)2, crystal → Co2(C9H20N3)2(hmds)2, gas", "static_energy_kJ_per_mol": {"rev-vdW-DF2": 179.1, "r²SCAN-D4": 153.2, "r²SCAN+rVV10": 181.8, "range": "28.6 kJ/mol, 17% of their mean size"}, "enthalpy_at_298_K_kJ_per_mol_guessed_as_2RT_less": {"rev-vdW-DF2": 174.1, "r²SCAN-D4": 148.3, "r²SCAN+rVV10": 176.9, "range": "28.6 kJ/mol, 17% of their mean size"}}, {"change": "1/2 Co2(C9H20N3)2(hmds)2, crystal → CoC15H38N4Si2 (the monomer), gas", "static_energy_kJ_per_mol": {"rev-vdW-DF2": 220.8, "r²SCAN-D4": 201.7, "r²SCAN+rVV10": 220.5, "range": "19.1 kJ/mol, 9% of their mean size"}, "enthalpy_at_298_K_kJ_per_mol_guessed_as_2RT_less": {"rev-vdW-DF2": 215.8, "r²SCAN-D4": 196.8, "r²SCAN+rVV10": 215.5, "range": "19.0 kJ/mol, 9% of their mean size"}}], "parts_of_the_first_static_energy_kJ_per_mol": {"parting_the_rigid_molecules_in_rev-vdW-DF2": 191.6, "their_relaxing_in_the_gas_in_rev-vdW-DF2": -12.5, "the_D4_term_of_r²SCAN-D4": 120.5}, "in_rev-vdW-DF2": {"mean_bonds_Å": {"measured": {"Co–N": 1.93, "Co to Co (bridged, and perhaps no bond)": 2.554}, "relaxed_crystal": {"Co–N": 1.88, "Co to Co (bridged, and perhaps no bond)": 2.343}, "gas": {"Co–N": 1.876, "Co to Co (bridged, and perhaps no bond)": 2.353}}, "crystal": {"density_g_per_cm3": 1.193, "short_contacts_between_molecules_Å": {"H···H": 2.15, "C···H": 2.74, "C···C": 3.54}, "space_group": "P-1", "hall_symbol": "-P 1", "cell_Å_and_degrees": [8.947, 12.36, 21.184, 88.58, 83.181, 68.918], "fractional_sites": "Co 0.0458 0.3364 0.2198; Co 0.1022 0.1652 0.2778; Si 0.2414 0.4640 0.1506; Si 0.8630 0.5741 0.1669; Si 0.3114 0.0161 0.3754; Si 0.0843 0.9253 0.3116; N 0.3001 0.0173 0.1280; N 0.0955 0.1621 0.0823; N 0.8820 0.4932 0.3692; N 0.8076 0.3345 0.4006; N 0.0480 0.4706 0.1774; N 0.1654 0.0290 0.3258; N 0.1353 0.1841 0.1892; N 0.9905 0.3200 0.3072; C 0.1749 0.1242 0.1357; C 0.8980 0.3795 0.3560; C 0.5208 0.0641 0.1685; C 0.4034 0.8540 0.0469; C 0.1190 0.0986 0.9686; C 0.8027 0.2187 0.1200; C 0.1521 0.5007 0.3769; C 0.7411 0.6469 0.4534; C 0.6910 0.3672 0.5147; C 0.6517 0.2758 0.3273; C 0.4213 0.9860 0.1729; C 0.2731 0.9191 0.0998; C 0.1871 0.1480 0.0187; C 0.9381 0.2566 0.0890; C 0.0049 0.5380 0.3406; C 0.7280 0.5802 0.3957; C 0.8429 0.3269 0.4670; C 0.7612 0.2399 0.3799; C 0.3331 0.3601 0.0808; C 0.3728 0.4152 0.2168; C 0.2497 0.6086 0.1219; C 0.6970 0.5365 0.2143; C 0.8254 0.5824 0.0807; C 0.8444 0.7234 0.1939; C 0.3153 0.1634 0.3940; C 0.2725 0.9484 0.4537; C 0.5220 0.9240 0.3395; C 0.2462 0.7798 0.2871; C 0.9489 0.9750 0.2467; C 0.9570 0.8962 0.3832; H 0.5713 0.0690 0.1189; H 0.6219 0.0296 0.1973; H 0.4471 0.1526 0.1858; H 0.4063 0.9081 0.0050; H 0.3820 0.7768 0.0315; H 0.5239 0.8238 0.0632; H 0.1243 0.0099 0.9798; H 0.1884 0.0962 0.9217; H 0.9924 0.1527 0.9642; H 0.7958 0.1456 0.0933; H 0.6859 0.2908 0.1210; H 0.8214 0.1914 0.1692; H 0.1164 0.5299 0.4269; H 0.2409 0.5382 0.3559; H 0.2111 0.4057 0.3755; H 0.7771 0.5897 0.4939; H 0.6240 0.7156 0.4685; H 0.8295 0.6899 0.4423; H 0.6303 0.4620 0.5145; H 0.7208 0.3423 0.5633; H 0.6047 0.3276 0.5037; H 0.5419 0.3509 0.3426; H 0.6145 0.2038 0.3149; H 0.7135 0.2993 0.2841; H 0.5012 0.8961 0.1605; H 0.3635 0.9862 0.2221; H 0.1541 0.9528 0.0824; H 0.2658 0.8579 0.1382; H 0.3125 0.0928 0.0232; H 0.1884 0.2340 0.0037; H 0.9136 0.2876 0.0407; H 0.9448 0.3297 0.1161; H 0.9484 0.6334 0.3414; H 0.0402 0.5103 0.2902; H 0.6425 0.5355 0.4080; H 0.6802 0.6430 0.3581; H 0.9177 0.3793 0.4723; H 0.9174 0.2356 0.4762; H 0.6966 0.2150 0.4220; H 0.8699 0.1628 0.3651; H 0.3477 0.2703 0.0938; H 0.4531 0.3613 0.0620; H 0.2563 0.3849 0.0420; H 0.3482 0.4857 0.2518; H 0.5018 0.3863 0.1988; H 0.3512 0.3422 0.2423; H 0.1787 0.6407 0.0816; H 0.3761 0.5979 0.1053; H 0.2050 0.6759 0.1598; H 0.7026 0.4490 0.2016; H 0.5771 0.5981 0.2053; H 0.7035 0.5381 0.2659; H 0.9255 0.5953 0.0497; H 0.7131 0.6546 0.0733; H 0.8138 0.5021 0.0644; H 0.8801 0.7210 0.2421; H 0.7184 0.7841 0.1958; H 0.9205 0.7596 0.1621; H 0.3334 0.2101 0.3504; H 0.4153 0.1544 0.4222; H 0.2019 0.2184 0.4216; H 0.1504 0.9954 0.4778; H 0.3602 0.9502 0.4859; H 0.2854 0.8571 0.4473; H 0.5275 0.8394 0.3217; H 0.6070 0.9074 0.3755; H 0.5664 0.9675 0.2995; H 0.3278 0.7861 0.2450; H 0.1913 0.7167 0.2755; H 0.3216 0.7429 0.3256; H 0.8880 0.9132 0.2405; H 0.8544 0.0606 0.2587; H 0.0153 0.9823 0.2005; H 0.9058 0.8320 0.3701; H 0.8554 0.9752 0.4006; H 0.0278 0.8614 0.4231"}, "gas": {"Co2(C9H20N3)2(hmds)2": {"search": "The learned potential OrbMol-v2 relaxed 40 shaken starts, with any groups turned, and no other isomer tried. DFT relaxed the shape that it has in the crystal's start, and the potential's lowest. The second ended lower, by 2.8 kJ/mol.", "ligand_atoms_at_bonding_distance": "Co has 3 N (×2)", "dipole_D_in_r²SCAN": 2.18, "structure_Å": "Co -0.287 1.001 0.548; Co 0.291 -1.002 -0.544; Si 0.913 3.037 2.420; Si -2.096 3.241 1.642; Si 1.621 -3.645 0.035; Si 0.810 -2.933 -2.887; N 2.857 0.947 -2.188; N 1.219 2.632 -2.266; N -2.345 -1.070 2.683; N -2.829 -2.246 0.706; N -0.543 2.480 1.665; N 1.019 -2.594 -1.204; N 0.919 0.766 -0.843; N -1.000 -0.747 0.764; C 1.630 1.420 -1.724; C -2.011 -1.329 1.354; C 4.147 0.587 -0.099; C 4.495 1.455 -4.023; C 2.090 4.282 -3.946; C -1.142 2.230 -2.960; C -0.228 -1.527 3.894; C -4.245 -1.515 4.266; C -4.855 -3.619 1.269; C -3.412 -1.138 -1.450; C 3.573 -0.036 -1.367; C 3.129 0.897 -3.631; C 2.174 3.716 -2.529; C -0.178 3.046 -2.105; C -1.310 -0.507 3.559; C -3.733 -0.752 3.046; C -3.343 -3.436 1.396; C -2.776 -2.338 -0.756; C 2.014 3.925 1.169; C 1.886 1.594 3.151; C 0.584 4.244 3.839; C -3.285 2.249 0.559; C -2.013 4.993 0.936; C -2.863 3.356 3.366; C 2.680 -2.688 1.271; C 0.196 -4.455 0.972; C 2.708 -5.033 -0.650; C 2.455 -3.258 -3.761; C -0.005 -1.460 -3.745; C -0.296 -4.440 -3.172; H 4.838 1.409 -0.344; H 4.693 -0.167 0.487; H 3.344 0.987 0.536; H 4.584 2.524 -3.783; H 4.654 1.332 -5.106; H 5.309 0.924 -3.506; H 2.345 3.527 -4.705; H 2.789 5.126 -4.054; H 1.080 4.657 -4.169; H -2.169 2.608 -2.841; H -1.130 1.172 -2.660; H -0.871 2.291 -4.026; H 0.291 -1.859 2.984; H -0.662 -2.411 4.389; H 0.524 -1.084 4.566; H -4.268 -2.600 4.088; H -5.266 -1.185 4.513; H -3.614 -1.330 5.148; H -5.409 -2.793 1.737; H -5.160 -4.557 1.757; H -5.164 -3.678 0.214; H -4.461 -1.012 -1.137; H -3.390 -1.275 -2.543; H -2.866 -0.214 -1.211; H 4.391 -0.431 -1.990; H 2.912 -0.887 -1.124; H 2.326 1.444 -4.142; H 3.057 -0.157 -3.967; H 3.180 3.333 -2.318; H 1.983 4.528 -1.801; H -0.229 4.107 -2.396; H -0.465 2.987 -1.039; H -1.818 -0.186 4.482; H -0.871 0.398 3.101; H -4.363 -0.956 2.169; H -3.806 0.337 3.242; H -3.044 -3.366 2.450; H -2.832 -4.325 0.978; H -3.313 -3.257 -1.034; H -1.728 -2.461 -1.084; H 2.306 3.244 0.355; H 2.936 4.307 1.639; H 1.482 4.782 0.722; H 1.379 1.192 4.043; H 2.896 1.917 3.457; H 2.000 0.765 2.433; H 0.043 5.146 3.512; H 1.544 4.575 4.272; H 0.001 3.771 4.645; H -2.943 2.200 -0.488; H -4.283 2.719 0.560; H -3.403 1.214 0.918; H -1.331 5.632 1.520; H -3.007 5.472 0.945; H -1.652 4.987 -0.105; H -2.834 2.382 3.882; H -3.917 3.674 3.303; H -2.332 4.082 4.000; H 2.182 -1.768 1.617; H 3.641 -2.396 0.819; H 2.902 -3.307 2.158; H -0.430 -3.694 1.462; H 0.563 -5.146 1.750; H -0.445 -5.030 0.283; H 2.172 -5.677 -1.366; H 3.051 -5.676 0.178; H 3.602 -4.635 -1.155; H 3.190 -2.468 -3.538; H 2.315 -3.290 -4.855; H 2.896 -4.218 -3.453; H -0.119 -1.664 -4.824; H -1.009 -1.252 -3.340; H 0.592 -0.540 -3.641; H -0.404 -4.654 -4.249; H -1.304 -4.279 -2.758; H 0.119 -5.342 -2.694"}, "CoC15H38N4Si2 (the monomer)": {"search": "The learned potential OrbMol-v2 relaxed 72 shaken starts, with its groups turned and its ligands swung about the metal. DFT relaxed the shape that it has in the crystal's start, and the potential's lowest. They ended within 0.3 kJ/mol.", "net_unpaired_electrons": 3, "ligand_atoms_at_bonding_distance": "Co has 2 N", "dipole_D_in_r²SCAN": 4.84, "structure_Å": "Co 0.271 0.272 0.191; Si 2.229 0.842 2.429; Si 1.599 2.992 0.260; N -0.828 -0.829 -0.581; N -1.902 -2.922 -0.649; N -2.332 -1.317 -2.324; N 1.425 1.427 1.000; C -1.640 -1.642 -1.152; C 0.372 -3.770 -0.113; C -4.009 -2.686 0.681; C -0.976 -2.306 -4.182; C -3.163 0.975 -1.847; C -1.009 -3.399 0.416; C -3.311 -3.330 -0.518; C -2.306 -2.294 -3.426; C -2.293 0.093 -2.735; C 3.998 0.324 2.035; C 1.324 -0.667 3.112; C 2.272 2.154 3.784; C 0.610 4.291 1.201; C 0.953 2.947 -1.513; C 3.407 3.532 0.203; H 0.296 -4.561 -0.876; H 1.006 -4.140 0.708; H 0.868 -2.897 -0.558; H -3.521 -2.955 1.630; H -5.058 -3.015 0.735; H -3.996 -1.589 0.588; H -0.755 -1.326 -4.632; H -1.001 -3.053 -4.990; H -0.150 -2.563 -3.500; H -4.211 0.640 -1.873; H -3.124 2.019 -2.195; H -2.811 0.951 -0.806; H -1.489 -4.290 0.852; H -0.920 -2.644 1.219; H -3.332 -4.430 -0.438; H -3.844 -3.060 -1.438; H -3.139 -2.050 -4.106; H -2.501 -3.294 -3.017; H -2.667 0.128 -3.770; H -1.253 0.468 -2.745; H 4.009 -0.448 1.248; H 4.494 -0.093 2.927; H 4.602 1.172 1.679; H 1.813 -1.019 4.036; H 1.330 -1.504 2.394; H 0.274 -0.435 3.353; H 2.829 3.052 3.474; H 2.763 1.756 4.688; H 1.254 2.470 4.065; H -0.454 4.009 1.248; H 0.679 5.274 0.706; H 0.971 4.409 2.235; H 1.483 2.195 -2.119; H 1.093 3.929 -1.996; H -0.124 2.712 -1.547; H 4.020 2.812 -0.361; H 3.842 3.628 1.211; H 3.498 4.513 -0.292"}}}, "doubts": ["Some of these results are doubtful; see the notes after them."], "notes_on_the_results": {"doubts": ["In the relaxed crystal Co to Co (bridged, and perhaps no bond) is over 4% from the measured length, so the spin, the functional or the measured structure may be wrong.", "The crystal has no energy in PBE0-D4, whose run failed."]}, "run_times": ["r²SCAN single point on a molecule, to choose its spin, in VASP, 8 runs (120 atoms): 390 to 1,549 s each on 32 vCPUs (AMD EPYC, Intel Xeon).", "rev-vdW-DF2 relaxation of a crystal and its cell in VASP (240 atoms): 6,840 s on 32 vCPUs (Intel Xeon).", "single points on a crystal, up to r²SCAN+rVV10, in VASP (240 atoms): 6,152 s on 32 vCPUs (Intel Xeon).", "single points in VASP, with no result as it passed its time limit: 54,004 s on 32 vCPUs (Intel Xeon).", "single points in VASP, with no result as it passed its time limit: 54,004 s on 60 vCPUs (Intel Xeon).", "rev-vdW-DF2 single point on a molecule in its crystal's shape, in VASP (120 atoms): 4,494 s on 32 vCPUs (AMD EPYC).", "a search of a molecule's shapes, with the learned potential OrbMol-v2, 5 runs (60 to 120 atoms): 261 to 623 s each on 8 vCPUs (AMD EPYC, Intel Xeon).", "rev-vdW-DF2 relaxation of a molecule in VASP, 2 runs (120 atoms): 4,396 to 8,107 s each on 32 vCPUs (AMD EPYC, Intel Xeon).", "single points on a molecule, up to r²SCAN+rVV10, in VASP (120 atoms): 4,306 s on 32 vCPUs (Intel Xeon).", "single points on a molecule, up to PBE0, in VASP (120 atoms): 25,395 s on 32 vCPUs (Intel Xeon).", "r²SCAN single point on a molecule, to choose its spin, in VASP, 3 runs (60 atoms): 207 to 547 s each on 16 vCPUs (AMD EPYC).", "rev-vdW-DF2 relaxation of a molecule in VASP, 5 runs (60 atoms): 2,088 to 8,028 s each on 16 vCPUs (AMD EPYC, Intel Xeon).", "single points on a molecule, up to r²SCAN+rVV10, in VASP, 2 runs (60 atoms): 2,086 to 4,906 s each on 16 vCPUs (AMD EPYC).", "single points on a molecule, up to PBE0, in VASP (60 atoms): 7,762 s on 16 vCPUs (AMD EPYC)."]}